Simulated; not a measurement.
{"formula": "W", "space_group": "Im-3m", "property": "dilute substitutional solute", "of": {"solute": "Ba"}, "method": {"name": "r²SCAN supercell, relaxed in a fixed cell and corrected for its strain", "program": "dft", "known_error": "In pure non-magnetic metals, plain r²SCAN missed 22 measured heats of solution by 0.13 eV on average and up to 0.5, 32 changes of volume by 0.6 Å³ and up to 3.8, with transition metals' the worst, and 18 bindings with a vacancy by 0.07 eV and up to 0.2, and all three heats at saturation were 0.3 to 0.7 eV too high."}, "notes": ["One atom of Ba took the place of one of W in a supercell of 54 atoms that repeats every 9.5 Å, and the atoms were relaxed in the fixed cell.", "No site between the atoms was calculated. Each relaxation kept its starting symmetry, so a lower form with less would have been missed. Zero-point motion and the entropy of vibrations are left out.", "The values leave out spin–orbit coupling."], "values": {"replaces": "W", "heat_of_solution_from_its_element_eV": 7.49, "heat_of_solution_at_saturation_eV": 7.49, "change_of_volume_Å3_per_solute_atom": 7.4, "strongest_binding_with_a_neighbouring_vacancy_eV": 2.44}, "structure": {"cell": {"a": 3.169}, "sites": [["W", "2a", 0, 0, 0]], "relaxed_in": "r²SCAN", "starting_structure": "a measured one from the Crystallography Open Database"}, "ground_state": {"method": "r²SCAN", "program": "dft", "energy_above_hull_meV_per_atom": 0, "magnetic_order": "none"}, "notes_on_the_results": {"notes": ["Its heat of solution is 7.49 eV, counted from bcc Ba (space group Im-3m). None of the compounds of Ba that were calculated would form first, so the heat at saturation is the same. The higher that is, the less dissolves.", "Relaxing moves the nearest atoms: 14 W by 0.06 Å outwards on average. By the cell's stress and the host's bulk modulus, each atom of Ba would swell the crystal by 7.4 Å³, or 46% of a mean atom's volume. For the fixed cell's strain, 0.04 eV has been taken off its energy there. No moment was put on the solute.", "Its binding energy with a vacancy of W at 2.74 Å is 2.44 eV, so they attract. There the Ba moves 1.37 Å towards the empty site, which is 50% of the way. With other neighbours it is 0.82 eV for W at 3.17 Å. Each is counted from the solute and the vacancy in cells of their own, with every cell corrected for its strain."]}, "run_times": {"this_property": ["Choice of a supercell: 3 s on 16 vCPUs (Intel Xeon).", "r²SCAN single point, 3 runs (1 atom, 24×24×24 k-mesh): 5 s each on 4 vCPUs (AMD EPYC), summing to 15 s.", "r²SCAN single point, 8 runs: from 19 s (54 atoms, 3×3×3 k-mesh, spin-polarised) to 2.4 min (53 atoms, 256 k-points) on 16 vCPUs (AMD EPYC), summing to 8.0 min.", "r²SCAN relaxation in a fixed cell, 8 runs (3×3×3 k-mesh): from 14 s (54 atoms, 4 steps) to 77 s (53 atoms, 10 steps) on 16 vCPUs (AMD EPYC), summing to 4.7 min.", "Together these used 3.4 vCPU-hours.", "Its runs, timed or not, include those on the perfect crystal, but not any shared ones behind its elements' energies and its competing phases."]}}